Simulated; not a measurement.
{"formula": "AlPu3S6", "space_group": "Cmc2_1", "property": "magnetic ordering temperature, exchange couplings and magnons", "method": {"name": "r²SCAN fit to collinear orders' energies, with a classical Monte Carlo", "program": "The DFT code and UppASD 6.0.2", "known_error": "Our tests had too few crystals with such spins to give its error."}, "notes": ["These values belong to the calculated collinear order, which may well not be the real one, and another order would have others.", "The couplings are from the energies of collinear orders, with the relaxed crystal held. 47 runs were made, in cells of up to 40 atoms. The k-meshes have 24 to 48 points.", "The Curie–Weiss temperature is much rougher than an ordering temperature, and can have the wrong sign where couplings compete.", "With the same couplings, quantum spins S would have mean-field and Curie–Weiss temperatures (S + 1)/S times as large as these classical ones.", "An element's sites are numbered as they come in the structure.", "The remaining notes are on the crystal's structure and ground state.", "A partly filled 5f shell has several states in r²SCAN, and a calculation can end in one that is up to 0.1 eV per atom above the lowest, with another gap and another ranking of the magnetic orders.", "r²SCAN puts the filled 5f levels of plutonium too high and the empty ones too low, so the real gap may be much wider than r²SCAN's.", "r²SCAN can choose the wrong magnetic order, or give one to a crystal that really has none."], "caution": "Some of these results are doubtful; see the notes after them.", "values": {"neel_temperature_K": null}, "structure": {"cell": {"a": 10.853, "b": 13.625, "c": 6.558}, "sites": [["Al", "4a", 0, 0.1961, 0], ["Pu", "4a", 0, 0.3937, 0.3878], ["Pu", "8b", 0.1858, 0.1013, 0.4512], ["S", "4a", 0, 0.042, 0.1311], ["S", "4a", 0, 0.214, 0.6589], ["S", "8b", 0.1601, 0.4779, 0.6698], ["S", "8b", 0.1619, 0.2631, 0.1637]], "relaxed_in": "r²SCAN", "starting_structure": "a calculated one from the Alexandria database"}, "ground_state": {"method": "r²SCAN", "program": "dft", "energy_above_hull_meV_per_atom": 0, "magnetic_order": "antiferromagnetic", "kind_of_order_is_decided_in_this_method": false}, "notes_on_the_results": {"notes": ["The fit is too poor for any of the figures below to be given as a value. Such a misfit comes from couplings of more than two spins, from orbitals that are filled differently in different orders, or from longer couplings than could be fitted.", "They are fitted to E = −Σ J e·e over pairs of unit vectors, so a positive J favours parallel spins. There are 7 couplings, out to 5.0 Å, which take in those of longer bonds. Of the couplings, 2 are too small to tell from none, and taken as none. The fit misses the energies by 2.1 meV per spin, where those energies span 29 meV per spin. The spins are Pu1 5.0 and Pu2 5.0 μB, by the orders' net moments. Spin–orbit coupling is left out, and the functional describes the f moments of Pu badly, so what follows may be far from the truth.", "The chief couplings in meV, each with the first atom's number of such neighbours: Pu2–Pu2 +5.97 (1 at 4.03 Å), +5.95 (2 at 4.29 Å); Pu1–Pu1 +6.38 (2 at 4.38 Å); Pu1–Pu2 +6.08 (2 at 4.45 Å), +2.90 (2 at 4.45 Å).", "All of one atom's couplings add up to: Pu1 +30.7, Pu2 +26.9 meV.", "In the model this order is stable against every small turn, so no spiral, canting or other order lies lower.", "In a classical Monte Carlo (UppASD) it orders at 48 K, against 109 K in mean field. In one direction its order has next to no stiffness, since its layers or chains are hardly coupled or since couplings cancel, and a lone layer or chain of such spins never quite orders. So the Monte Carlo's figure is only an estimate: the temperature at which the order spreads across the finite sample that was simulated, or across one of its layers. Whether and where the real crystal orders would depend on its anisotropy and on quantum fluctuations, which are left out. The Curie–Weiss temperature is +109 K for these classical spins.", "Magnons, by UppASD's linear spin-wave theory without anisotropy: their band is 19 meV wide, and a softer mode lies below the long waves, so no speed is given for them.", "The remaining notes are on the crystal's structure and ground state.", "The ground state's moments on plutonium are the spins alone, without the orbital moments that spin–orbit coupling brings. The real moments on plutonium, and their order, may be quite different, or they may vanish.", "The ground state's band edges weren't searched for again with spin–orbit coupling, so its gap with that may be too wide."]}, "run_times": {"this_property": ["r²SCAN single point, 43 runs (spin-polarised): from 2.2 min (20 atoms, 48 k-points) to 31 min (40 atoms, 30 k-points) on 16 vCPUs, summing to 6.2 h.", "r²SCAN single point, 4 runs (40 atoms, 30 k-points, spin-polarised): 16 to 47 min each on 32 vCPUs, summing to 2.1 h.", "r²SCAN single point, with its SCF unconverged, 4 runs (40 atoms, 30 k-points, spin-polarised): 14 to 31 min each on 16 vCPUs (Intel Xeon), summing to 78 min.", "UppASD, classical Heisenberg Monte Carlo temperature scan with the model's ground state and spin waves (12 spins and 32 couplings per cell, supercells of some thousands of spins): 55 s on 16 vCPUs (AMD EPYC).", "Together these used 188 vCPU-hours."]}}